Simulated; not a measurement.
{"material": "amorphous Mg₂Y₂O₅ on InGaAs₂", "family": "amorphous insulators on silicon, germanium and other cubic channels", "design": {"channel": "InGaAs2", "host": "Y", "guest": "Mg", "share": 0.5, "nitrogen": 0}, "what": "band alignment of amorphous Mg₂Y₂O₅ and InGaAs₂(001), as the mean of 10 stacks", "method": "A stack is periodic, with two abrupt interfaces on InGaAs₂(001), and has no native oxide, interlayer, hydrogen or fixed charge. Both of the channel's faces end in Ga and In. The insulator has just enough extra anions to take the electrons of the faces' cut bonds. The channel is an unstrained, ordered cell of eight atoms, and not a random alloy. The insulator was melted and quenched between the faces by the learned potential PET-MAD, with every mass set to 25 u, under restraints that keep the channel whole, its back bonds free of anions, the anions apart and the film unpolarised. Then r²SCAN relaxed it for up to about eight steps at one k-point, with the channel's inner planes held, and lined up the two sides by the potentials at their atoms. The insulator's edges are medians over 6 cells of the glass alone, which PET-MAD quenched and r²SCAN relaxed. They are from PBE0 with 1/ε∞ of exact exchange, in one snapshot of PET-MAD's zero-point and 300 K vibrations. The channel's edges are HSE06's at r²SCAN's lattice, with the valence edge raised as spin–orbit coupling raises r²SCAN's. The code is our DFT code, but for the channel's lattice and spin–orbit shift and the glass's ε∞, which are VASP's. The optical permittivity is from r²SCAN in VASP.", "check_against_measurements": {"summary": "This method failed its check, against internal photoemission from one group on 12 channels and photoemission from seven groups on silicon. Between channels, a change in the insulator's conduction edge over the channel's valence edge was 0.68 eV off (root mean square), where 0.5 was allowed and predicting no change gives 0.70. A change of insulator was 0.69 eV off for electrons, against 0.64, and 0.87 for holes, against 0.92. Without silica, both were about twice as far off as predicting no change. Against internal photoemission, the conduction edges of insulators other than silica lay 0.5 eV too low on silicon, on average, and 0.5 eV too high on germanium. Barriers for holes were 0.7 eV too high on average, and Al₂O₃'s and HfO₂'s on silicon 0.9 to 2.3 eV too high. Nine of the alloy channels weren't compared, SiGe among them. The channel's gap, which the barrier for electrons subtracts, is unchecked, as are the density, the permittivity and the bonds.", "properties": {}}, "caveats": ["The potential feels no long-range field, and it sets where the ions near the interface end up, and so the interface's dipole. Melting eight pairs again in r²SCAN moved their mean barriers by up to 0.7 eV, and the standard errors leave that out.", "A stack has a gap if r²SCAN gives it over 0.3 eV at its one k-point. The others are averaged in, and the mean is unsound if they are the majority.", "By our own rule, a cell is partly crystallised if its cations' strongest Bragg peak is over half a perfect crystal's. Glassy ones have 0.15 to 0.4 of it, and some lie between.", "The hybrid's gaps of these glasses can miss those of real films by about 2 eV either way. Silica's is 9.9 eV against a measured 8.9 (Afanas'ev and Stesmans, 2000)."], "percent_of_stacks_with_a_gap": 100.0, "channel_gap_ev": 0.52, "values": {"electron_barrier_ev": 2.428, "hole_barrier_ev": 2.721, "insulator_gap_ev": 5.67, "density_g_cm3": 4.183, "optical_permittivity": 3.437}, "standard_errors_of_sampling": {"electron_barrier_ev": 0.099, "hole_barrier_ev": 0.074, "insulator_gap_ev": 0.101, "density_g_cm3": 0.026, "optical_permittivity": 0.015}, "standard_deviation_between_stacks_ev": 0.192, "with_the_glass_edges_from": {"r2scan": {"electron_barrier_ev": 1.877, "hole_barrier_ev": 1.495}, "hse06": {"electron_barrier_ev": 2.061, "hole_barrier_ev": 2.256}, "dielectric_dependent_pbe0_at_rest": {"electron_barrier_ev": 2.503, "hole_barrier_ev": 2.896}}, "partly_crystallised_but_counted_with_the_rest": {"stacks": "0 of 10", "cells_of_the_glass": "0 of 6"}, "definitions": "The barrier for holes is the channel's valence edge less the insulator's, and that for electrons is the insulator's conduction edge less the channel's. By our own rule, the glass's valence edge passes over one filled level for every 20 anions, which in oxides usually puts it 0.2 to 0.7 eV under the highest, and with nitrogen can put it further. Its conduction edge passes over up to as many empty levels that are spread over fewer than ten atoms.", "run_times": ["r²SCAN and HSE06 on the channel's crystal in our DFT code (8 atoms): 279 s on 16 vCPUs (AMD EPYC).", "melt, quench and vibrations of the glass with PET-MAD, 6 runs (108 atoms): 1,428 to 1,977 s each on 4 vCPUs (AMD EPYC).", "r²SCAN relaxation of the glass in our DFT code, 6 runs (108 atoms): 84 to 479 s each on 16 vCPUs (AMD EPYC, Intel Xeon).", "levels of the glass in our DFT code, once with HSE06 and twice with dielectric-dependent PBE0, 6 runs (108 atoms): 195 to 563 s each on 16 vCPUs (AMD EPYC, Intel Xeon).", "melt and quench of the insulator on the channel with PET-MAD, 10 runs (253 atoms): 1,013 to 1,316 s each on 16 vCPUs (AMD EPYC).", "r²SCAN relaxation of the stack in our DFT code, 10 runs (253 atoms): 282 to 669 s each on 16 vCPUs (AMD EPYC, Intel Xeon)."]}